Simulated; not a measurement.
{"formula": "Zr2FeAu", "space_group": "P4/mmm", "property": "Mössbauer parameters", "of": {"nucleus": "197Au"}, "method": {"name": "r²SCAN", "program": "dft", "known_error": "Those of linear gold(I) were 11 to 38% too small, and those of square-planar gold(III) up to 1.9 mm/s off, most of all where the measured one is near zero. These runs use the DFT code's usual PAW data, as the ground state did."}, "notes": ["The hyperfine field rests on the calculated magnetic order, leaves out its orbital and dipolar parts, which can be as large, and isn't given as a value. It has hardly been tested at this nucleus, and may be several times off.", "Spin–orbit coupling is left out, which can move the gradients at and beside Au. In our tests it moved some heavy elements' by next to nothing, and Bi's in Bi₂Se₃ by over half.", "The gradients are those of the magnetic state, whose order, uneven filling of the orbitals or slight distortion can give a site a gradient or an asymmetry that the structure's symmetry forbids.", "The line was fitted to shifts from −1.47 to +2.45 mm/s, so one outside that range may be further off.", "The remaining notes are on the crystal's structure and ground state.", "r²SCAN puts the magnetic metals Cr, Fe and Co too low in energy beside many of their compounds, so one that has been made can seem unstable, most of all where that element is among its competing phases.", "r²SCAN can give a metal moments that are too large, or that the real one lacks, and can choose the wrong order."], "values": {"sites": {"Au": {"isomer_shift_mm_per_s": null, "quadrupole_splitting_mm_per_s": -1.71, "Vzz_1e21_V_per_m2": -16.1, "asymmetry": 0, "Vzz_axis": "along c", "contact_hyperfine_field_T": null}}}, "structure": {"cell": {"a": 3.289, "c": 6.801}, "sites": [["Zr", "2g", 0, 0, 0.2279], ["Fe", "1c", 0.5, 0.5, 0], ["Au", "1d", 0.5, 0.5, 0.5]], "relaxed_in": "r²SCAN", "starting_structure": "a calculated one from the Alexandria database"}, "ground_state": {"method": "r²SCAN", "program": "dft", "energy_above_hull_meV_per_atom": 74, "magnetic_order": "antiferromagnetic"}, "notes_on_the_results": {"notes": ["The parameters are for atoms at rest. Velocities are for the γ ray of 77.3 keV. The splitting has the sign of eQVzz, for the ground level's tabulated quadrupole moment Q of +547 mb (Stone, IAEA, INDC(NDS)-0833, 2021).", "At Au the isomer shift comes out as +5.53 mm/s.", "At Au the calculation gives a contact hyperfine field of zero.", "By Löwdin's projections in the DFT code, Au's d orbitals hold 9.55 electrons, and dxy + dx²−y² − (dxz + dyz)/2 − dz² is +0.02, with z along the axis of Vzz. These counts move charge from anions to cations, so they compare only between sites with like neighbours, and to about 0.03 electron. A positive imbalance makes Vzz more positive, but uneven p orbitals, which aren't counted, often outweigh it.", "The isomer shift is against a source in Pt, from the density at the nucleus by a straight line that is fitted to the measured shifts of 12 sites. It misses those by nearly a fifth of their range, so the shift isn't given as a value."]}, "run_times": {"this_property": ["r²SCAN single point with electric field gradients (8 atoms, 2,592 k-points, spin-polarised): 52 s on 16 vCPUs (Intel Xeon).", "r²SCAN single point with electric field gradients on a coarser k-mesh as a check (8 atoms, 1,350 k-points, spin-polarised): 3.4 min on 4 vCPUs (Intel Xeon).", "r²SCAN single point (8 atoms, 676 k-points, spin-polarised): 68 s on 4 vCPUs (AMD EPYC).", "Together these used 32 vCPU-minutes."]}}